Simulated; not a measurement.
{"formula": "Sr2TiMoO6", "space_group": "C2/m", "property": "band gap", "method": {"name": "HSE06, without phonons or spin–orbit coupling", "program": "dft", "known_error": "In our one test on a magnet of a 4d or 5d metal HSE06's gap was about 2 eV wider than the measured one, and in 44 magnetic insulators of 3d metals it missed by 0.7 eV on average."}, "notes": ["Those differ slightly, which adds to the error of any difference between the runs, and can by itself fail a check.", "Whether the gap is direct is judged in the zone of the magnetic cell, which is twice as large as the crystal's primitive cell and folds its bands.", "An atomic sphere holds only a third to three quarters of a 4d or 5d ion's spin.", "The remaining notes are on the crystal's structure and ground state.", "The crystal's structure is within 0.1 Å of space group I4/m.", "The gap in r²SCAN+U may be too narrow, but a U on Mo or W can also open a gap in a crystal that is really a metal.", "r²SCAN+U can choose the wrong magnetic order, or give one to a crystal that really has none.", "With a U, an order of the d orbitals can distort a crystal far more than it really does."], "caution": "Some of these results are doubtful; see the notes after them.", "values": {"band_gap_eV": 0.54, "gap_type": "indirect", "least_direct_gap_eV": 0.78, "sizes_of_the_largest_moments_within_atomic_spheres_μB": {"Mo": 0.98}}, "structure": {"cell": {"a": 7.855, "b": 7.92, "c": 5.582, "beta": 134.39}, "sites": [["Sr", "4g", 0, 0.2508, 0], ["Ti", "2c", 0, 0, 0.5], ["Mo", "2d", 0, 0.5, 0.5], ["O", "4h", 0, 0.2482, 0.5], ["O", "4i", 0.2149, 0, 0.4334], ["O", "4i", 0.2739, 0, 0.9834]], "relaxed_in": "r²SCAN+U (U = 1.4 eV on Ti and 2.7 eV on Mo)", "starting_structure": "a calculated one from the Materials Project"}, "ground_state": {"method": "r²SCAN+U", "program": "dft", "energy_above_hull_meV_per_atom": 8, "band_gap_eV": 0.51, "magnetic_order": "antiferromagnetic"}, "notes_on_the_results": {"notes": ["HSE06 can hold up moments and open a false gap in a compound of a 4d or 5d metal that is really a metal, as many ruthenates and molybdates are.", "The remaining notes are on the crystal's structure and ground state.", "The crystal's relaxation began in space group I4/m with 10 atoms in the primitive cell, and didn't keep that symmetry."]}, "run_times": {"this_property": ["HSE06 single point with band energies (20 atoms, 30 k-points, bands at 5 k-points, spin-polarised): 82 s on 16 vCPUs (AMD EPYC).", "PBEsol+U single point, 2 runs (20 atoms, 16 k-points, spin-polarised): 10 to 12 s each on 4 vCPUs (AMD EPYC).", "PBEsol+U search for the lowest filling of the orbitals (20 atoms, 16 k-points, spin-polarised, light settings): 46 s on 4 vCPUs (AMD EPYC).", "HSE06 single point with band energies (20 atoms, 30 k-points, bands at 5 k-points, spin-polarised): 3.6 min on 16 vCPUs (AMD EPYC).", "Together these used 83 vCPU-minutes."]}}